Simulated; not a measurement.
{"formula": "RuIr2Cu", "space_group": "P4/mmm", "property": "optical response and colour of a metal", "method": {"name": "r²SCAN", "program": "dft", "known_error": "In our tests on 21 metals, its reflectance near 633 nm missed the measured one by 4 percentage points in the median, but by 19 to 28 in copper, TiN and AuAl₂, and in an earlier test by 38 in VN."}, "notes": ["The spectrum is that of independent particles, without local fields or spin–orbit coupling. The free electrons' damping isn't calculated, but taken as 0.1 eV. The transitions between bands are smeared by 0.1 eV, and their lifetimes, which would smooth peaks and dips, are left out.", "A reflectance is a flat surface's at normal incidence, and the colour is that of its mirror reflection in daylight. They and ε are means over polarisations. The film is free-standing and has that mean ε, and the sunlight is AM1.5G. The sphere is far smaller than the wavelength, and a value for a range is a mean over photon energy.", "r²SCAN puts the filled d bands of Cu too high, so any transitions from them begin too low, in a true metal by some tenths of an eV.", "The lowest plasmon is taken as the first energy at which ε₁ rises through zero with an ε₂ under 2, or under 5 if that zero is sharp."], "values": {"unscreened_plasma_energy_of_free_electrons_eV": 7.08, "least_unscreened_plasma_energy_over_polarisations_eV": 5.95, "polarisation_of_plasmon_and_onset": "across c", "lowest_plasmon_eV": null, "interband_onset_eV": null, "reflectance_percent": {"450 nm": 72, "550 nm": 73, "633 nm": 72, "650 nm": 73}, "permittivity_at_633_nm": {"ε1": -18, "ε2": 35}, "interband_ε2": {"0.5 eV": 132, "0.75 eV": 84, "1 eV": 83, "1.25 eV": 80, "1.5 eV": 56, "2 eV": 35, "3 eV": 18, "5 eV": 6.2}, "plasmonic_quality_−ε1/ε2_at_633_nm": 0.52, "colour_CIELAB": {"L*": 88, "a*": -1, "b*": 1, "C*": 1}, "sunlight_absorbed_by_an_opaque_piece_percent": 23, "daylight_through_a_10_nm_film_percent": 10, "width_of_hyperbolic_range_eV": 0.0, "absorption_of_a_small_sphere_in_water_um2_per_um3": {"400 to 700 nm": 7.9, "700 to 1350 nm": 1.8}, "mean_interband_ε2_from_800_to_2500_nm": 84}, "structure": {"cell": {"a": 2.706, "c": 7.335}, "sites": [["Ru", "1a", 0, 0, 0], ["Ir", "2h", 0.5, 0.5, 0.2511], ["Cu", "1b", 0, 0, 0.5]], "relaxed_in": "r²SCAN", "starting_structure": "a calculated one from the Alexandria database"}, "ground_state": {"method": "r²SCAN", "program": "dft", "energy_above_hull_meV_per_atom": 69, "magnetic_order": "none"}, "notes_on_the_results": {"notes": ["The free electrons' plasma energy is 7.08 eV (7.6 across c and 6.0 along c). The plasmon is given for light polarised across c, where the crystal conducts best. That polarisation's ε₁ first rises through zero at 10.06 eV, but with an ε₂ of 3.1 that is too damped to count as a plasmon. With such a loss a zero counts only if its width is under a fifth of its energy, and this one's width is 4.55 eV. That polarisation has no plasmon up to 24 eV.", "For light polarised across c, the ε₂ of the transitions between bands is already over 1 at 0.3 eV, the lowest energy that is looked at, so no onset is given.", "The absorption of a small sphere of it in water has no strong, clear peak between 0.5 and 5 eV, but rises to 62 μm² per μm³ by 5 eV. The sphere's plasmon needs ε₁ near −3.5 and a small ε₂."]}, "run_times": {"this_property": ["r²SCAN single point with independent-particle optics (4 atoms, 1,024 k-points, 69 bands, k·p interpolation between the k-points): 42 s on 4 vCPUs (AMD EPYC)."]}}